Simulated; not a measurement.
{"formula": "MgTiIr2", "space_group": "Fm-3m", "property": "phonon spectrum", "method": {"name": "harmonic phonons by finite displacements in r²SCAN", "program": "The DFT code for the forces and phonopy 4.13 for the interpolation, with our own scripts for the force constants and sums", "known_error": "In our tests of r²SCAN on insulators without moments, the highest optical frequency at Γ, without any longitudinal shift, was typically 1.3% from the measured one (91 crystals) and the entropy at 298 K 1.2% (62), with nine in ten within about 6 and 4%, but one soft polar mode was 30% too low."}, "notes": ["The force constants are from frozen waves at 6 distinct wavevectors, on a superlattice that is at least 12 Å across.", "The sums over the modes are given whether or not the crystal survives to each temperature, and leave out anharmonicity and thermal expansion.", "An instability between the calculated wavevectors could be missed, as could a weak one to a uniform strain.", "The Debye temperature is that of a Debye spectrum with the same mean frequency, and can lie far from the usual one, which rests on the sound waves.", "The dispersion's lines are in the reciprocal axes of the conventional cell, and run from Γ up to the wave that doubles the primitive cell. A point with * is interpolated, which is least sure for the lowest branches, and can make a real mode imaginary. Without the LO–TO splitting, its longitudinal modes may be too low at ζ = 0, and any interpolated point is less sure.", "The values leave out spin–orbit coupling.", "The remaining notes are on the crystal's structure and ground state.", "In an intermetallic compound, boride, carbide or silicide of a transition metal, the gap in r²SCAN can be too wide as well as too narrow.", "With spin–orbit coupling a gap in r²SCAN is usually too narrow, so it needn't be nearer the real one than the gap without."], "caution": "Some of these results are doubtful; see the notes after them.", "values": {"has_imaginary_modes": false, "highest_frequency_cm-1": 414, "optical_frequencies_at_gamma_cm-1": [171, 171, 171, 239, 239, 239, 352, 352, 352], "frequencies_at_zone_boundary_cm-1": {"L": [117, 117, 117, 117, 138, 153, 245, 245, 298, 346, 346, 351], "X": [120, 120, 128, 128, 144, 156, 230, 230, 261, 353, 353, 414]}, "dispersion_cm-1": {"(ζ, 0, 0)": {"ζ = 0": [0, 0, 0, 171, 171, 171, 239, 239, 239, 352, 352, 352], "ζ = 1/4*": [43, 43, 68, 164, 164, 167, 238, 238, 274, 352, 352, 352], "ζ = 1/2": [83, 83, 114, 146, 146, 158, 236, 236, 294, 353, 353, 380], "ζ = 3/4*": [115, 115, 128, 128, 145, 148, 232, 232, 273, 353, 353, 408], "ζ = 1": [120, 120, 128, 128, 144, 156, 230, 230, 261, 353, 353, 414]}, "(ζ, ζ, 0)": {"ζ = 0": [0, 0, 0, 171, 171, 171, 239, 239, 239, 352, 352, 352], "ζ = 1/4*": [52, 59, 93, 157, 158, 163, 238, 253, 279, 350, 352, 353], "ζ = 1/2": [85, 106, 136, 138, 142, 147, 243, 245, 287, 346, 357, 359], "ζ = 3/4*": [112, 123, 133, 137, 140, 141, 233, 254, 256, 348, 357, 389], "ζ = 1": [120, 120, 128, 128, 144, 156, 230, 230, 261, 353, 353, 414]}, "(ζ, ζ, ζ)": {"ζ = 0": [0, 0, 0, 171, 171, 171, 239, 239, 239, 352, 352, 352], "ζ = 1/8*": [35, 35, 61, 165, 167, 167, 244, 244, 256, 352, 352, 352], "ζ = 1/4*": [65, 65, 108, 153, 156, 156, 249, 249, 283, 350, 350, 351], "ζ = 3/8*": [92, 92, 133, 139, 139, 149, 247, 247, 296, 347, 347, 351], "ζ = 1/2": [117, 117, 117, 117, 138, 153, 245, 245, 298, 346, 346, 351]}}, "density_of_states": {"bin_width_cm-1": 25, "percent_of_modes": [0, 1, 2, 4, 12, 26, 4, 0, 0, 16, 4, 5, 0, 6, 15, 3, 1]}, "mean_frequency_cm-1": 216, "mean_frequency_by_element_cm-1": {"Mg": 338, "Ti": 258, "Ir": 134}, "debye_temperature_of_the_mean_frequency_K": 415, "widest_gap_cm-1": 59, "branch_groups": [{"branches": 6, "range_cm-1": [0, 171], "kinetic_energy_percent": {"Ir": 96}}, {"branches": 3, "range_cm-1": [230, 298], "kinetic_energy_percent": {"Ti": 85}}, {"branches": 3, "range_cm-1": [345, 414], "kinetic_energy_percent": {"Mg": 86, "Ti": 10}}], "zero_point_energy_meV_per_atom": 40.2, "vibrational_free_energy_meV_per_atom": {"50 K": 40, "100 K": 37, "200 K": 23, "298 K": -2, "600 K": -118, "1000 K": -331}, "vibrational_entropy_J_per_K_mol_atoms": {"50 K": 2.0, "100 K": 8.0, "200 K": 19.6, "298 K": 28.1, "600 K": 44.6, "1000 K": 57.1}, "isochoric_heat_capacity_J_per_K_mol_atoms": {"50 K": 5.0, "100 K": 12.8, "200 K": 20.1, "298 K": 22.5, "600 K": 24.3, "1000 K": 24.7}, "isochoric_specific_heat_at_298_K_J_per_g_K": 0.197, "mean_on_site_force_constant_N_per_m": {"Mg": 168, "Ti": 196, "Ir": 224}, "rms_displacement_along_one_axis_at_298_K_Å": {"Mg": 0.065, "Ti": 0.058, "Ir": 0.054}, "rms_displacement_along_one_axis_at_0_K_Å": {"Mg": 0.047, "Ti": 0.038, "Ir": 0.027}}, "structure": {"cell": {"a": 6.153}, "sites": [["Mg", "4a", 0, 0, 0], ["Ti", "4b", 0.5, 0.5, 0.5], ["Ir", "8c", 0.25, 0.25, 0.25]], "relaxed_in": "r²SCAN", "starting_structure": "a calculated one from the Open Quantum Materials Database"}, "ground_state": {"method": "r²SCAN", "program": "dft", "energy_above_hull_meV_per_atom": 0, "magnetic_order": "none"}, "notes_on_the_results": {"notes": ["With so small a gap the electrons are smeared by 0.15 eV, as a metal's are, which can put some of them across it.", "The band gap in r²SCAN is too small for Born charges, so the LO–TO splitting is left out near Γ, and the top of each band of modes may be too low. So may the highest frequency, and any gap between the bands may be too wide or not be real.", "The zone's boundary is listed only where a wave doubles the cell. The softest mode there has 95% of its kinetic energy on Ir, and moves the atoms mostly across the wavevector."]}, "run_times": {"this_property": ["r²SCAN single point (4 atoms, 3,456 k-points): 12 s on 4 vCPUs (AMD EPYC).", "r²SCAN single point, 11 runs: from 30 s (4 atoms, 3,456 k-points) to 2.2 min (16 atoms, 864 k-points) on 16 vCPUs (AMD EPYC), summing to 15 min.", "phonopy, phonon spectrum and thermal properties from given force constants (4 atoms): 2 s on 4 vCPUs (AMD EPYC).", "phonopy, phonon density of states from given force constants (4 atoms): 2 s on 4 vCPUs (AMD EPYC).", "phonopy, phonon dispersion from given force constants (4 atoms): 2 s on 4 vCPUs (AMD EPYC).", "Together these used 4.0 vCPU-hours."]}}